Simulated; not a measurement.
{"material": "amorphous Zr₀.₉Sc₀.₁O₁.₉₅ on 4H-SiC", "family": "amorphous insulators on GaN and silicon carbide", "design": {"channel": "4H-SiC", "host": "Zr", "guest": "Sc", "share": 0.1, "nitrogen": 0}, "what": "one periodic stack of amorphous Zr₀.₉Sc₀.₁O₁.₉₅ and 4H-SiC(0001), with two interfaces", "formula": "Sc4Zr31C120H24O80Si120", "method": "Quenched from the melt with the learned potential PET-MAD, and partly relaxed in r²SCAN with the channel's inner planes held. The barriers use this stack's line-up, HSE06 edges for the channel, and dielectric-dependent PBE0 edges for the vibrating glass. The channel is two mirrored halves, whose backs are capped with hydrogen and face each other across a gap.", "check_against_measurements": {"summary": "Barriers for holes were compared with 18 photoemission values from three groups, mostly of simple oxides on GaN. A change of insulator within one group's values was 0.63 eV off, against 1.03 eV for predicting no change, but among the metal oxides alone it was hardly better than predicting no change. Barriers for electrons failed the same check (1.6 eV off, no better than no change), and oxynitrides, the interface's own dipole and the other properties are unchecked.", "properties": {"barrier for holes": {"bar": "missed, with an error in a change of 0.63 eV, where 0.5 was allowed and predicting no change gives 1.03", "least_change_taken_as_resolved": "0.65 eV"}}, "failed": {"barrier for electrons": "an error in a change of 1.63 eV, against a bar of 0.50 and 1.60 for predicting no change"}}, "known_limit": "Against 12 measured cases on GaN and SiC, ten of this method's conduction edges were within about 0.8 eV, as often high as low. MgO's was about 3 eV too low, and that of an oxide of Al and Ti 1.5 eV too high. So a change in the barrier for electrons between insulators was no better than predicting none.", "caveats": ["By our own rule, a cell is partly crystallised if its cations' strongest Bragg peak is over half a perfect crystal's. Glassy ones have 0.15 to 0.4 of it, and some lie between.", "The hybrid's gaps of these glasses can miss those of real films by about 2 eV either way. Silica's is 9.9 eV against a measured 8.9 (Afanas'ev and Stesmans, 2000), and MgO's barriers on GaN are 2.3 eV for holes and 0.1 for electrons, against a measured 1.2 and 2.8 (Supardan and colleagues, 2019)."], "quench_ps": 13.8, "partly_crystallised": false, "strongest_bragg_peak_of_the_cations": 0.391, "barriers_ev": {"electrons": 0.24, "holes": 2.243}, "r2scan_gap_at_one_k_point_ev": 2.605, "largest_force_left_ev_angstrom": 0.264, "structure_from_learned_potential": {"lattice_angstrom": [[9.228, 5.328, 0.0], [-9.228, 5.328, 0.0], [0.0, 0.0, 45.516]], "sites_fractional": [["Si", 0.0001, 0.5019, 0.6029], ["Si", 0.1629, 0.8309, 0.602], ["Si", 0.0027, 0.0064, 0.6037], ["Si", 0.1691, 0.3386, 0.6009], ["Si", 0.3364, 0.6702, 0.603], ["Si", 0.3319, 0.1667, 0.6034], ["Si", 0.4997, 0.503, 0.6005], ["Si", 0.6671, 0.8374, 0.6027], ["Si", 0.4986, 0.0031, 0.6029], ["Si", 0.6647, 0.335, 0.6002], ["Si", 0.8327, 0.6695, 0.6021], ["Si", 0.833, 0.1724, 0.6026], ["C", 0.1676, 0.666, 0.5887], ["C", 0.3312, 0.0006, 0.5891], ["C", 0.1684, 0.1704, 0.5885], ["C", 0.3343, 0.5047, 0.5878], ["C", 0.5001, 0.8367, 0.5889], ["C", 0.4971, 0.3335, 0.588], ["C", 0.6671, 0.6704, 0.5882], ["C", 0.8347, 0.0044, 0.5897], ["C", 0.6651, 0.1677, 0.588], ["C", 0.8346, 0.5024, 0.5883], ["C", 0.9991, 0.8374, 0.5887], ["C", 0.0009, 0.3367, 0.5885], ["Si", 0.1669, 0.6662, 0.5471], ["Si", 0.3329, 0.0002, 0.5473], ["Si", 0.167, 0.167, 0.547], ["Si", 0.3333, 0.501, 0.5465], ["Si", 0.4997, 0.8338, 0.5472], ["Si", 0.4989, 0.3328, 0.5466], ["Si", 0.667, 0.6676, 0.5468], ["Si", 0.8337, 0.0007, 0.5475], ["Si", 0.6662, 0.1663, 0.5468], ["Si", 0.8341, 0.5006, 0.5468], ["Si", 0.9997, 0.8344, 0.5472], ["Si", 1.0, 0.334, 0.5469], ["C", 0.1667, 0.5, 0.5331], ["C", 0.3333, 0.8333, 0.5331], ["C", 0.1667, 1.0, 0.5331], ["C", 0.3333, 0.3333, 0.5331], ["C", 0.5, 0.6667, 0.5331], ["C", 0.5, 0.1667, 0.5331], ["C", 0.6667, 0.5, 0.5331], ["C", 0.8333, 0.8333, 0.5331], ["C", 0.6667, 1.0, 0.5331], ["C", 0.8333, 0.3333, 0.5331], ["C", 0.0, 0.6667, 0.5331], ["C", 0.0, 0.1667, 0.5331], ["Si", 0.1667, 0.5, 0.4914], ["Si", 0.3333, 0.8333, 0.4914], ["Si", 0.1667, 1.0, 0.4914], ["Si", 0.3333, 0.3333, 0.4914], ["Si", 0.5, 0.6667, 0.4914], ["Si", 0.5, 0.1667, 0.4914], ["Si", 0.6667, 0.5, 0.4914], ["Si", 0.8333, 0.8333, 0.4914], ["Si", 0.6667, 1.0, 0.4914], ["Si", 0.8333, 0.3333, 0.4914], ["Si", 0.0, 0.6667, 0.4914], ["Si", 0.0, 0.1667, 0.4914], ["C", 0.1667, 0.6667, 0.4776], ["C", 0.3333, 0.0, 0.4776], ["C", 0.1667, 0.1667, 0.4776], ["C", 0.3333, 0.5, 0.4776], ["C", 0.5, 0.8333, 0.4776], ["C", 0.5, 0.3333, 0.4776], ["C", 0.6667, 0.6667, 0.4776], ["C", 0.8333, 0.0, 0.4776], ["C", 0.6667, 0.1667, 0.4776], ["C", 0.8333, 0.5, 0.4776], ["C", 0.0, 0.8333, 0.4776], ["C", 0.0, 0.3333, 0.4776], ["Si", 0.1667, 0.6667, 0.4361], ["Si", 0.3333, 0.0, 0.4361], ["Si", 0.1667, 0.1667, 0.4361], ["Si", 0.3333, 0.5, 0.4361], ["Si", 0.5, 0.8333, 0.4361], ["Si", 0.5, 0.3333, 0.4361], ["Si", 0.6667, 0.6667, 0.4361], ["Si", 0.8333, 0.0, 0.4361], ["Si", 0.6667, 0.1667, 0.4361], ["Si", 0.8333, 0.5, 0.4361], ["Si", 0.0, 0.8333, 0.4361], ["Si", 0.0, 0.3333, 0.4361], ["C", 1.0, 0.5, 0.4224], ["C", 0.1667, 0.8333, 0.4224], ["C", 0.0, 0.0, 0.4224], ["C", 0.1667, 0.3333, 0.4224], ["C", 0.3333, 0.6667, 0.4224], ["C", 0.3333, 0.1667, 0.4224], ["C", 0.5, 0.5, 0.4224], ["C", 0.6667, 0.8333, 0.4224], ["C", 0.5, 1.0, 0.4224], ["C", 0.6667, 0.3333, 0.4224], ["C", 0.8333, 0.6667, 0.4224], ["C", 0.8333, 0.1667, 0.4224], ["Si", 1.0, 0.5, 0.3808], ["Si", 0.1667, 0.8333, 0.3808], ["Si", 0.0, 0.0, 0.3808], ["Si", 0.1667, 0.3333, 0.3808], ["Si", 0.3333, 0.6667, 0.3808], ["Si", 0.3333, 0.1667, 0.3808], ["Si", 0.5, 0.5, 0.3808], ["Si", 0.6667, 0.8333, 0.3808], ["Si", 0.5, 1.0, 0.3808], ["Si", 0.6667, 0.3333, 0.3808], ["Si", 0.8333, 0.6667, 0.3808], ["Si", 0.8333, 0.1667, 0.3808], ["C", 0.1667, 0.6667, 0.367], ["C", 0.3333, 0.0, 0.367], ["C", 0.1667, 0.1667, 0.367], ["C", 0.3333, 0.5, 0.367], ["C", 0.5, 0.8333, 0.367], ["C", 0.5, 0.3333, 0.367], ["C", 0.6667, 0.6667, 0.367], ["C", 0.8333, 0.0, 0.367], ["C", 0.6667, 0.1667, 0.367], ["C", 0.8333, 0.5, 0.367], ["C", 0.0, 0.8333, 0.367], ["C", 0.0, 0.3333, 0.367], ["H", 0.1667, 0.6667, 0.3434], ["H", 0.3333, 0.0, 0.3434], ["H", 0.1667, 0.1667, 0.3434], ["H", 0.3333, 0.5, 0.3434], ["H", 0.5, 0.8333, 0.3434], ["H", 0.5, 0.3333, 0.3434], ["H", 0.6667, 0.6667, 0.3434], ["H", 0.8333, 0.0, 0.3434], ["H", 0.6667, 0.1667, 0.3434], ["H", 0.8333, 0.5, 0.3434], ["H", 0.0, 0.8333, 0.3434], ["H", 0.0, 0.3333, 0.3434], ["Si", 0.9998, 0.5033, 0.0005], ["Si", 0.1629, 0.8326, 0.0002], ["Si", 0.9996, 0.9985, 0.9971], ["Si", 0.1607, 0.333, 0.9991], ["Si", 0.3312, 0.6682, 0.9992], ["Si", 0.3323, 0.1665, 0.0], ["Si", 0.4952, 0.5003, 0.9996], ["Si", 0.6633, 0.832, 0.9988], ["Si", 0.5007, 0.001, 0.0012], ["Si", 0.665, 0.3348, 0.9997], ["Si", 0.8316, 0.6671, 0.002], ["Si", 0.8313, 0.1683, 0.9988], ["C", 0.1664, 0.6682, 0.0139], ["C", 0.3314, 0.0001, 0.0137], ["C", 0.1648, 0.1672, 0.0125], ["C", 0.3293, 0.5002, 0.013], ["C", 0.4983, 0.8325, 0.0136], ["C", 0.498, 0.3348, 0.0134], ["C", 0.6623, 0.6658, 0.0137], ["C", 0.8321, 0.9995, 0.0117], ["C", 0.6662, 0.169, 0.014], ["C", 0.8318, 0.4993, 0.0142], ["C", 0.9986, 0.8348, 0.0141], ["C", 0.9978, 0.3345, 0.0137], ["Si", 0.1669, 0.6669, 0.0553], ["Si", 0.3328, 0.0001, 0.0553], ["Si", 0.1661, 0.1666, 0.0546], ["Si", 0.3325, 0.5, 0.0549], ["Si", 0.4998, 0.833, 0.0552], ["Si", 0.4997, 0.3338, 0.0551], ["Si", 0.6655, 0.6666, 0.0552], ["Si", 0.8333, 0.9998, 0.0542], ["Si", 0.667, 0.1674, 0.0553], ["Si", 0.8331, 0.4993, 0.0555], ["Si", 0.0, 0.8342, 0.0553], ["Si", 0.9997, 0.3334, 0.0551], ["C", 0.1667, 0.5, 0.069], ["C", 0.3333, 0.8333, 0.069], ["C", 0.1667, 1.0, 0.069], ["C", 0.3333, 0.3333, 0.069], ["C", 0.5, 0.6667, 0.069], ["C", 0.5, 0.1667, 0.069], ["C", 0.6667, 0.5, 0.069], ["C", 0.8333, 0.8333, 0.069], ["C", 0.6667, 1.0, 0.069], ["C", 0.8333, 0.3333, 0.069], ["C", 0.0, 0.6667, 0.069], ["C", 0.0, 0.1667, 0.069], ["Si", 0.1667, 0.5, 0.1106], ["Si", 0.3333, 0.8333, 0.1106], ["Si", 0.1667, 1.0, 0.1106], ["Si", 0.3333, 0.3333, 0.1106], ["Si", 0.5, 0.6667, 0.1106], ["Si", 0.5, 0.1667, 0.1106], ["Si", 0.6667, 0.5, 0.1106], ["Si", 0.8333, 0.8333, 0.1106], ["Si", 0.6667, 1.0, 0.1106], ["Si", 0.8333, 0.3333, 0.1106], ["Si", 0.0, 0.6667, 0.1106], ["Si", 0.0, 0.1667, 0.1106], ["C", 0.1667, 0.6667, 0.1245], ["C", 0.3333, 0.0, 0.1245], ["C", 0.1667, 0.1667, 0.1245], ["C", 0.3333, 0.5, 0.1245], ["C", 0.5, 0.8333, 0.1245], ["C", 0.5, 0.3333, 0.1245], ["C", 0.6667, 0.6667, 0.1245], ["C", 0.8333, 0.0, 0.1245], ["C", 0.6667, 0.1667, 0.1245], ["C", 0.8333, 0.5, 0.1245], ["C", 0.0, 0.8333, 0.1245], ["C", 0.0, 0.3333, 0.1245], ["Si", 0.1667, 0.6667, 0.166], ["Si", 0.3333, 0.0, 0.166], ["Si", 0.1667, 0.1667, 0.166], ["Si", 0.3333, 0.5, 0.166], ["Si", 0.5, 0.8333, 0.166], ["Si", 0.5, 0.3333, 0.166], ["Si", 0.6667, 0.6667, 0.166], ["Si", 0.8333, 0.0, 0.166], ["Si", 0.6667, 0.1667, 0.166], ["Si", 0.8333, 0.5, 0.166], ["Si", 0.0, 0.8333, 0.166], ["Si", 0.0, 0.3333, 0.166], ["C", 1.0, 0.5, 0.1797], ["C", 0.1667, 0.8333, 0.1797], ["C", 0.0, 0.0, 0.1797], ["C", 0.1667, 0.3333, 0.1797], ["C", 0.3333, 0.6667, 0.1797], ["C", 0.3333, 0.1667, 0.1797], ["C", 0.5, 0.5, 0.1797], ["C", 0.6667, 0.8333, 0.1797], ["C", 0.5, 1.0, 0.1797], ["C", 0.6667, 0.3333, 0.1797], ["C", 0.8333, 0.6667, 0.1797], ["C", 0.8333, 0.1667, 0.1797], ["Si", 1.0, 0.5, 0.2213], ["Si", 0.1667, 0.8333, 0.2213], ["Si", 0.0, 0.0, 0.2213], ["Si", 0.1667, 0.3333, 0.2213], ["Si", 0.3333, 0.6667, 0.2213], ["Si", 0.3333, 0.1667, 0.2213], ["Si", 0.5, 0.5, 0.2213], ["Si", 0.6667, 0.8333, 0.2213], ["Si", 0.5, 1.0, 0.2213], ["Si", 0.6667, 0.3333, 0.2213], ["Si", 0.8333, 0.6667, 0.2213], ["Si", 0.8333, 0.1667, 0.2213], ["C", 0.1667, 0.6667, 0.2351], ["C", 0.3333, 0.0, 0.2351], ["C", 0.1667, 0.1667, 0.2351], ["C", 0.3333, 0.5, 0.2351], ["C", 0.5, 0.8333, 0.2351], ["C", 0.5, 0.3333, 0.2351], ["C", 0.6667, 0.6667, 0.2351], ["C", 0.8333, 0.0, 0.2351], ["C", 0.6667, 0.1667, 0.2351], ["C", 0.8333, 0.5, 0.2351], ["C", 0.0, 0.8333, 0.2351], ["C", 0.0, 0.3333, 0.2351], ["H", 0.1667, 0.6667, 0.2586], ["H", 0.3333, 0.0, 0.2586], ["H", 0.1667, 0.1667, 0.2586], ["H", 0.3333, 0.5, 0.2586], ["H", 0.5, 0.8333, 0.2586], ["H", 0.5, 0.3333, 0.2586], ["H", 0.6667, 0.6667, 0.2586], ["H", 0.8333, 0.0, 0.2586], ["H", 0.6667, 0.1667, 0.2586], ["H", 0.8333, 0.5, 0.2586], ["H", 0.0, 0.8333, 0.2586], ["H", 0.0, 0.3333, 0.2586], ["O", 0.5505, 0.3878, 0.8538], ["O", 0.9139, 0.7813, 0.7012], ["O", 0.287, 0.2376, 0.751], ["Zr", 0.3851, 0.69, 0.7368], ["Sc", 0.9604, 0.3462, 0.9379], ["Zr", 0.1956, 0.7044, 0.933], ["O", 0.0836, 0.5949, 0.6957], ["O", 0.9185, 0.1323, 0.7434], ["Zr", 0.0462, 0.5653, 0.7453], ["O", 0.003, 0.5033, 0.6402], ["O", 0.1947, 0.4851, 0.7415], ["O", 0.0003, 0.7, 0.8246], ["Zr", 0.8968, 0.0642, 0.7871], ["Zr", 0.3776, 0.9881, 0.7631], ["O", 0.8762, 0.3869, 0.7316], ["O", 0.3296, 0.6711, 0.9625], ["O", 0.5532, 0.2314, 0.6869], ["Zr", 0.2613, 0.5556, 0.877], ["O", 0.6114, 0.492, 0.7387], ["O", 0.3426, 0.1713, 0.9632], ["O", 0.5288, 0.3167, 0.9104], ["O", 0.1284, 0.5041, 0.9125], ["O", 0.3536, 0.5927, 0.695], ["O", 0.8376, 0.1844, 0.9635], ["Zr", 0.1743, 0.5099, 0.6691], ["O", 0.9621, 0.7015, 0.7522], ["O", 0.3051, 0.9386, 0.9189], ["Sc", 0.1031, 0.9509, 0.9276], ["Zr", 0.7344, 0.6984, 0.7278], ["Zr", 0.103, 0.9199, 0.7234], ["O", 0.1673, 0.9556, 0.7707], ["O", 0.0221, 0.032, 0.6396], ["O", 0.0634, 0.5117, 0.7888], ["O", 0.1025, 0.0922, 0.7065], ["O", 0.1531, 0.3329, 0.9625], ["O", 0.6432, 0.8118, 0.9629], ["Zr", 0.4906, 0.1351, 0.9361], ["Zr", 0.3941, 0.0045, 0.6768], ["Zr", 0.5322, 0.7514, 0.6732], ["O", 0.8304, 0.1962, 0.6378], ["O", 0.3917, 0.6093, 0.8388], ["O", 0.0129, 0.9937, 0.9617], ["Zr", 0.0105, 0.7238, 0.872], ["O", 0.7349, 0.1336, 0.6968], ["Sc", 0.3044, 0.3201, 0.9387], ["O", 0.6741, 0.6909, 0.8115], ["O", 0.2359, 0.2801, 0.8402], ["O", 0.1036, 0.4601, 0.8433], ["O", 0.8255, 0.6587, 0.9666], ["O", 0.7972, 0.1985, 0.7858], ["O", 0.9904, 0.6765, 0.9176], ["O", 0.2532, 0.7713, 0.7458], ["Zr", 0.7534, 0.1855, 0.7387], ["O", 0.3818, 0.3307, 0.6907], ["O", 0.4262, 0.1132, 0.8006], ["O", 0.0259, 0.0029, 0.8098], ["Zr", 0.7705, 0.5315, 0.9331], ["O", 0.4983, 0.504, 0.6362], ["O", 0.1054, 0.2589, 0.7858], ["O", 0.7404, 0.2532, 0.8412], ["O", 0.0227, 0.897, 0.886], ["O", 0.336, 0.0475, 0.7224], ["Zr", 0.9856, 0.689, 0.6681], ["O", 0.5846, 0.0972, 0.8993], ["Zr", 0.5372, 0.7758, 0.8115], ["O", 0.4917, 0.0073, 0.6389], ["Zr", 0.9694, 0.8099, 0.7912], ["Zr", 0.5276, 0.6704, 0.9324], ["O", 0.0988, 0.318, 0.6902], ["O", 0.5981, 0.7794, 0.7269], ["O", 0.7543, 0.4564, 0.7985], ["O", 0.3898, 0.6369, 0.7814], ["Zr", 0.914, 0.4633, 0.8227], ["Zr", 0.4665, 0.2849, 0.7272], ["O", 0.3978, 0.3959, 0.7971], ["O", 0.8454, 0.5125, 0.8634], ["O", 0.8319, 0.6639, 0.6378], ["O", 0.5661, 0.181, 0.75], ["Zr", 0.6157, 0.0997, 0.8113], ["O", 0.4781, 0.4977, 0.9626], ["O", 0.8101, 0.372, 0.9136], ["O", 0.353, 0.4507, 0.9002], ["O", 0.6569, 0.3359, 0.6362], ["O", 0.1748, 0.8802, 0.6865], ["O", 0.1579, 0.8246, 0.9644], ["O", 0.5182, 0.9244, 0.7778], ["O", 0.509, 0.012, 0.9657], ["Zr", 0.3418, 0.2618, 0.8735], ["O", 0.3765, 0.094, 0.8641], ["O", 0.3246, 0.1637, 0.6402], ["O", 0.7282, 0.9724, 0.8151], ["O", 0.4141, 0.7392, 0.9041], ["O", 0.343, 0.6651, 0.64], ["Zr", 0.1277, 0.2707, 0.7337], ["O", 0.2177, 0.1585, 0.9102], ["Zr", 0.1714, 0.1892, 0.6654], ["Zr", 0.2307, 0.4574, 0.8072], ["Zr", 0.6724, 0.3108, 0.8785], ["O", 0.1763, 0.3493, 0.6374], ["O", 0.0071, 0.5144, 0.964], ["Zr", 0.4073, 0.9356, 0.8778], ["O", 0.657, 0.8376, 0.6384], ["O", 0.4525, 0.8727, 0.6946], ["O", 0.4905, 0.9138, 0.8388], ["O", 0.8484, 0.8667, 0.7638], ["O", 0.7952, 0.4882, 0.6818], ["O", 0.2072, 0.7352, 0.8758], ["O", 0.635, 0.6395, 0.6862], ["Sc", 0.2458, 0.1739, 0.7981], ["Zr", 0.7705, 0.2886, 0.6689], ["O", 0.1467, 0.8076, 0.637], ["Zr", 0.5882, 0.4446, 0.6673], ["Zr", 0.5931, 0.4801, 0.8137], ["O", 0.6578, 0.3385, 0.9634], ["O", 0.6726, 0.6313, 0.9146]]}, "structure_after_r2scan": {"lattice_angstrom": [[9.228, 5.328, 0.0], [-9.228, 5.328, 0.0], [0.0, 0.0, 45.516]], "sites_fractional": [["Si", 0.9998, 0.497, 0.603], ["Si", 0.1605, 0.8288, 0.6022], ["Si", 0.9991, 0.0005, 0.6024], ["Si", 0.1665, 0.3323, 0.6012], ["Si", 0.335, 0.666, 0.6032], ["Si", 0.3317, 0.1654, 0.6026], ["Si", 0.5007, 0.5038, 0.6017], ["Si", 0.6687, 0.8355, 0.601], ["Si", 0.4961, 0.9978, 0.6022], ["Si", 0.6654, 0.3315, 0.6007], ["Si", 0.8326, 0.664, 0.6029], ["Si", 0.8307, 0.1668, 0.6016], ["C", 0.167, 0.6642, 0.5894], ["C", 0.3294, 0.9978, 0.589], ["C", 0.1665, 0.1663, 0.5882], ["C", 0.3331, 0.5003, 0.5885], ["C", 0.4988, 0.8323, 0.5886], ["C", 0.4985, 0.334, 0.5888], ["C", 0.6681, 0.6672, 0.5882], ["C", 0.8342, 0.0019, 0.5883], ["C", 0.6629, 0.164, 0.5879], ["C", 0.8346, 0.4987, 0.5885], ["C", 0.9966, 0.8325, 0.5885], ["C", 0.0001, 0.3329, 0.5884], ["Si", 0.1668, 0.6658, 0.5473], ["Si", 0.3323, 0.9996, 0.5472], ["Si", 0.1667, 0.1664, 0.5468], ["Si", 0.3333, 0.5003, 0.5468], ["Si", 0.4992, 0.8328, 0.547], ["Si", 0.4994, 0.3333, 0.547], ["Si", 0.6673, 0.6667, 0.5468], ["Si", 0.8338, 0.0004, 0.5468], ["Si", 0.6657, 0.1658, 0.5467], ["Si", 0.8342, 0.5, 0.5469], ["Si", 0.999, 0.8332, 0.5471], ["Si", 0.0, 0.3336, 0.5468], ["C", 0.1667, 0.5, 0.5331], ["C", 0.3333, 0.8333, 0.5331], ["C", 0.1667, 1.0, 0.5331], ["C", 0.3333, 0.3333, 0.5331], ["C", 0.5, 0.6667, 0.5331], ["C", 0.5, 0.1667, 0.5331], ["C", 0.6667, 0.5, 0.5331], ["C", 0.8333, 0.8333, 0.5331], ["C", 0.6667, 1.0, 0.5331], ["C", 0.8333, 0.3333, 0.5331], ["C", 0.0, 0.6667, 0.5331], ["C", 0.0, 0.1667, 0.5331], ["Si", 0.1667, 0.5, 0.4914], ["Si", 0.3333, 0.8333, 0.4914], ["Si", 0.1667, 1.0, 0.4914], ["Si", 0.3333, 0.3333, 0.4914], ["Si", 0.5, 0.6667, 0.4914], ["Si", 0.5, 0.1667, 0.4914], ["Si", 0.6667, 0.5, 0.4914], ["Si", 0.8333, 0.8333, 0.4914], ["Si", 0.6667, 1.0, 0.4914], ["Si", 0.8333, 0.3333, 0.4914], ["Si", 0.0, 0.6667, 0.4914], ["Si", 0.0, 0.1667, 0.4914], ["C", 0.1667, 0.6667, 0.4776], ["C", 0.3333, 0.0, 0.4776], ["C", 0.1667, 0.1667, 0.4776], ["C", 0.3333, 0.5, 0.4776], ["C", 0.5, 0.8333, 0.4776], ["C", 0.5, 0.3333, 0.4776], ["C", 0.6667, 0.6667, 0.4776], ["C", 0.8333, 0.0, 0.4776], ["C", 0.6667, 0.1667, 0.4776], ["C", 0.8333, 0.5, 0.4776], ["C", 0.0, 0.8333, 0.4776], ["C", 0.0, 0.3333, 0.4776], ["Si", 0.1667, 0.6667, 0.4361], ["Si", 0.3333, 0.0, 0.4361], ["Si", 0.1667, 0.1667, 0.4361], ["Si", 0.3333, 0.5, 0.4361], ["Si", 0.5, 0.8333, 0.4361], ["Si", 0.5, 0.3333, 0.4361], ["Si", 0.6667, 0.6667, 0.4361], ["Si", 0.8333, 0.0, 0.4361], ["Si", 0.6667, 0.1667, 0.4361], ["Si", 0.8333, 0.5, 0.4361], ["Si", 0.0, 0.8333, 0.4361], ["Si", 0.0, 0.3333, 0.4361], ["C", 1.0, 0.5, 0.4224], ["C", 0.1667, 0.8333, 0.4224], ["C", 0.0, 0.0, 0.4224], ["C", 0.1667, 0.3333, 0.4224], ["C", 0.3333, 0.6667, 0.4224], ["C", 0.3333, 0.1667, 0.4224], ["C", 0.5, 0.5, 0.4224], ["C", 0.6667, 0.8333, 0.4224], ["C", 0.5, 1.0, 0.4224], ["C", 0.6667, 0.3333, 0.4224], ["C", 0.8333, 0.6667, 0.4224], ["C", 0.8333, 0.1667, 0.4224], ["Si", 1.0, 0.5, 0.3808], ["Si", 0.1667, 0.8333, 0.3808], ["Si", 0.0, 0.0, 0.3808], ["Si", 0.1667, 0.3333, 0.3808], ["Si", 0.3333, 0.6667, 0.3808], ["Si", 0.3333, 0.1667, 0.3808], ["Si", 0.5, 0.5, 0.3808], ["Si", 0.6667, 0.8333, 0.3808], ["Si", 0.5, 1.0, 0.3808], ["Si", 0.6667, 0.3333, 0.3808], ["Si", 0.8333, 0.6667, 0.3808], ["Si", 0.8333, 0.1667, 0.3808], ["C", 0.1667, 0.6667, 0.367], ["C", 0.3333, 0.0, 0.367], ["C", 0.1667, 0.1667, 0.367], ["C", 0.3333, 0.5, 0.367], ["C", 0.5, 0.8333, 0.367], ["C", 0.5, 0.3333, 0.367], ["C", 0.6667, 0.6667, 0.367], ["C", 0.8333, 0.0, 0.367], ["C", 0.6667, 0.1667, 0.367], ["C", 0.8333, 0.5, 0.367], ["C", 0.0, 0.8333, 0.367], ["C", 0.0, 0.3333, 0.367], ["H", 0.1667, 0.6667, 0.3434], ["H", 0.3333, 0.0, 0.3434], ["H", 0.1667, 0.1667, 0.3434], ["H", 0.3333, 0.5, 0.3434], ["H", 0.5, 0.8333, 0.3434], ["H", 0.5, 0.3333, 0.3434], ["H", 0.6667, 0.6667, 0.3434], ["H", 0.8333, 0.0, 0.3434], ["H", 0.6667, 0.1667, 0.3434], ["H", 0.8333, 0.5, 0.3434], ["H", 0.0, 0.8333, 0.3434], ["H", 0.0, 0.3333, 0.3434], ["Si", 0.0013, 0.5028, 0.0008], ["Si", 0.1654, 0.8323, 0.0004], ["Si", 0.0028, 0.9989, 0.9974], ["Si", 0.1633, 0.3325, 0.9998], ["Si", 0.3338, 0.6682, 0.9998], ["Si", 0.3361, 0.1661, 0.0002], ["Si", 0.4979, 0.4999, 0.0], ["Si", 0.6663, 0.8318, 0.999], ["Si", 0.5033, 0.0008, 0.0014], ["Si", 0.6675, 0.3342, 1.0], ["Si", 0.8338, 0.6667, 0.002], ["Si", 0.8331, 0.1672, 0.9991], ["C", 0.1681, 0.6677, 0.014], ["C", 0.3337, 0.9994, 0.0137], ["C", 0.168, 0.167, 0.0127], ["C", 0.3317, 0.4999, 0.0132], ["C", 0.5011, 0.8328, 0.0137], ["C", 0.5006, 0.3345, 0.0135], ["C", 0.6649, 0.6656, 0.0138], ["C", 0.8347, 0.9994, 0.0118], ["C", 0.6684, 0.1686, 0.0142], ["C", 0.8335, 0.4992, 0.0143], ["C", 0.0006, 0.8343, 0.014], ["C", 0.9996, 0.3341, 0.0138], ["Si", 0.167, 0.6668, 0.0554], ["Si", 0.3331, 0.9999, 0.0553], ["Si", 0.1666, 0.1664, 0.0547], ["Si", 0.3328, 0.4999, 0.0551], ["Si", 0.5002, 0.833, 0.0552], ["Si", 0.5001, 0.3336, 0.0552], ["Si", 0.6659, 0.6664, 0.0553], ["Si", 0.8336, 0.9996, 0.0543], ["Si", 0.6674, 0.1674, 0.0553], ["Si", 0.8332, 0.4992, 0.0556], ["Si", 0.0003, 0.834, 0.0552], ["Si", 0.9999, 0.3333, 0.0552], ["C", 0.1667, 0.5, 0.069], ["C", 0.3333, 0.8333, 0.069], ["C", 0.1667, 1.0, 0.069], ["C", 0.3333, 0.3333, 0.069], ["C", 0.5, 0.6667, 0.069], ["C", 0.5, 0.1667, 0.069], ["C", 0.6667, 0.5, 0.069], ["C", 0.8333, 0.8333, 0.069], ["C", 0.6667, 1.0, 0.069], ["C", 0.8333, 0.3333, 0.069], ["C", 0.0, 0.6667, 0.069], ["C", 0.0, 0.1667, 0.069], ["Si", 0.1667, 0.5, 0.1106], ["Si", 0.3333, 0.8333, 0.1106], ["Si", 0.1667, 1.0, 0.1106], ["Si", 0.3333, 0.3333, 0.1106], ["Si", 0.5, 0.6667, 0.1106], ["Si", 0.5, 0.1667, 0.1106], ["Si", 0.6667, 0.5, 0.1106], ["Si", 0.8333, 0.8333, 0.1106], ["Si", 0.6667, 1.0, 0.1106], ["Si", 0.8333, 0.3333, 0.1106], ["Si", 0.0, 0.6667, 0.1106], ["Si", 0.0, 0.1667, 0.1106], ["C", 0.1667, 0.6667, 0.1245], ["C", 0.3333, 0.0, 0.1245], ["C", 0.1667, 0.1667, 0.1245], ["C", 0.3333, 0.5, 0.1245], ["C", 0.5, 0.8333, 0.1245], ["C", 0.5, 0.3333, 0.1245], ["C", 0.6667, 0.6667, 0.1245], ["C", 0.8333, 0.0, 0.1245], ["C", 0.6667, 0.1667, 0.1245], ["C", 0.8333, 0.5, 0.1245], ["C", 0.0, 0.8333, 0.1245], ["C", 0.0, 0.3333, 0.1245], ["Si", 0.1667, 0.6667, 0.166], ["Si", 0.3333, 0.0, 0.166], ["Si", 0.1667, 0.1667, 0.166], ["Si", 0.3333, 0.5, 0.166], ["Si", 0.5, 0.8333, 0.166], ["Si", 0.5, 0.3333, 0.166], ["Si", 0.6667, 0.6667, 0.166], ["Si", 0.8333, 0.0, 0.166], ["Si", 0.6667, 0.1667, 0.166], ["Si", 0.8333, 0.5, 0.166], ["Si", 0.0, 0.8333, 0.166], ["Si", 0.0, 0.3333, 0.166], ["C", 1.0, 0.5, 0.1797], ["C", 0.1667, 0.8333, 0.1797], ["C", 0.0, 0.0, 0.1797], ["C", 0.1667, 0.3333, 0.1797], ["C", 0.3333, 0.6667, 0.1797], ["C", 0.3333, 0.1667, 0.1797], ["C", 0.5, 0.5, 0.1797], ["C", 0.6667, 0.8333, 0.1797], ["C", 0.5, 1.0, 0.1797], ["C", 0.6667, 0.3333, 0.1797], ["C", 0.8333, 0.6667, 0.1797], ["C", 0.8333, 0.1667, 0.1797], ["Si", 1.0, 0.5, 0.2213], ["Si", 0.1667, 0.8333, 0.2213], ["Si", 0.0, 0.0, 0.2213], ["Si", 0.1667, 0.3333, 0.2213], ["Si", 0.3333, 0.6667, 0.2213], ["Si", 0.3333, 0.1667, 0.2213], ["Si", 0.5, 0.5, 0.2213], ["Si", 0.6667, 0.8333, 0.2213], ["Si", 0.5, 1.0, 0.2213], ["Si", 0.6667, 0.3333, 0.2213], ["Si", 0.8333, 0.6667, 0.2213], ["Si", 0.8333, 0.1667, 0.2213], ["C", 0.1667, 0.6667, 0.2351], ["C", 0.3333, 0.0, 0.2351], ["C", 0.1667, 0.1667, 0.2351], ["C", 0.3333, 0.5, 0.2351], ["C", 0.5, 0.8333, 0.2351], ["C", 0.5, 0.3333, 0.2351], ["C", 0.6667, 0.6667, 0.2351], ["C", 0.8333, 0.0, 0.2351], ["C", 0.6667, 0.1667, 0.2351], ["C", 0.8333, 0.5, 0.2351], ["C", 0.0, 0.8333, 0.2351], ["C", 0.0, 0.3333, 0.2351], ["H", 0.1667, 0.6667, 0.2586], ["H", 0.3333, 0.0, 0.2586], ["H", 0.1667, 0.1667, 0.2586], ["H", 0.3333, 0.5, 0.2586], ["H", 0.5, 0.8333, 0.2586], ["H", 0.5, 0.3333, 0.2586], ["H", 0.6667, 0.6667, 0.2586], ["H", 0.8333, 0.0, 0.2586], ["H", 0.6667, 0.1667, 0.2586], ["H", 0.8333, 0.5, 0.2586], ["H", 0.0, 0.8333, 0.2586], ["H", 0.0, 0.3333, 0.2586], ["O", 0.5728, 0.3704, 0.8513], ["O", 0.9464, 0.7709, 0.7019], ["O", 0.3321, 0.2148, 0.7518], ["Zr", 0.4166, 0.6524, 0.7415], ["Sc", 0.9738, 0.3441, 0.9395], ["Zr", 0.2065, 0.7051, 0.9337], ["O", 0.0747, 0.5418, 0.6966], ["O", 0.9546, 0.0978, 0.7443], ["Zr", 0.0785, 0.5372, 0.746], ["O", 0.0021, 0.4914, 0.6406], ["O", 0.2226, 0.4508, 0.7433], ["O", 0.0695, 0.7052, 0.8287], ["Zr", 0.9264, 0.0262, 0.7889], ["Zr", 0.4145, 0.9661, 0.7643], ["O", 0.8894, 0.3719, 0.7427], ["O", 0.3335, 0.672, 0.9633], ["O", 0.5916, 0.195, 0.6884], ["Zr", 0.2781, 0.5528, 0.8799], ["O", 0.6482, 0.4704, 0.7449], ["O", 0.3506, 0.1709, 0.9633], ["O", 0.5513, 0.318, 0.908], ["O", 0.1437, 0.5003, 0.9149], ["O", 0.3711, 0.59, 0.696], ["O", 0.8397, 0.1816, 0.9637], ["Zr", 0.1928, 0.489, 0.6709], ["O", 0.0134, 0.6881, 0.7501], ["O", 0.3218, 0.939, 0.9198], ["Sc", 0.1169, 0.9523, 0.9295], ["Zr", 0.7656, 0.6739, 0.7304], ["Zr", 0.1434, 0.8904, 0.7235], ["O", 0.2063, 0.9308, 0.7712], ["O", 0.0104, 0.0156, 0.6386], ["O", 0.0965, 0.4909, 0.791], ["O", 0.1471, 0.0687, 0.7053], ["O", 0.1554, 0.3305, 0.9631], ["O", 0.6512, 0.8114, 0.9631], ["Zr", 0.5046, 0.1384, 0.9365], ["Zr", 0.4324, 0.9795, 0.6799], ["Zr", 0.547, 0.7268, 0.669], ["O", 0.8262, 0.1798, 0.6368], ["O", 0.4027, 0.5922, 0.8423], ["O", 0.0209, 0.9972, 0.9619], ["Zr", 0.0286, 0.7282, 0.8737], ["O", 0.8499, 0.1894, 0.6969], ["Sc", 0.3077, 0.3186, 0.9399], ["O", 0.6771, 0.6603, 0.8168], ["O", 0.2562, 0.2678, 0.841], ["O", 0.1212, 0.4434, 0.8465], ["O", 0.829, 0.658, 0.9666], ["O", 0.8272, 0.1601, 0.7856], ["O", 0.0027, 0.6736, 0.9184], ["O", 0.2976, 0.7487, 0.7457], ["Zr", 0.7992, 0.1669, 0.7387], ["O", 0.4482, 0.3384, 0.6941], ["O", 0.4711, 0.1028, 0.8004], ["O", 0.0595, 0.9696, 0.8106], ["Zr", 0.7864, 0.5292, 0.9337], ["O", 0.509, 0.5197, 0.6382], ["O", 0.1376, 0.2267, 0.7866], ["O", 0.7701, 0.2632, 0.8384], ["O", 0.0343, 0.8973, 0.8883], ["O", 0.3717, 0.0255, 0.7226], ["Zr", 0.9989, 0.6711, 0.6683], ["O", 0.5982, 0.0984, 0.899], ["Zr", 0.5532, 0.7538, 0.816], ["O", 0.4836, 0.9913, 0.638], ["Zr", 0.0087, 0.7734, 0.7916], ["Zr", 0.5451, 0.6681, 0.9326], ["O", 0.1534, 0.3049, 0.6926], ["O", 0.6277, 0.7428, 0.7389], ["O", 0.84, 0.5277, 0.7986], ["O", 0.4071, 0.6055, 0.7861], ["Zr", 0.9615, 0.4719, 0.8254], ["Zr", 0.5153, 0.2677, 0.7277], ["O", 0.4253, 0.3718, 0.7988], ["O", 0.8684, 0.5167, 0.8641], ["O", 0.8304, 0.6462, 0.639], ["O", 0.6044, 0.1448, 0.749], ["Zr", 0.6553, 0.0799, 0.8129], ["O", 0.4818, 0.4949, 0.9629], ["O", 0.8271, 0.3691, 0.9141], ["O", 0.3688, 0.4479, 0.9021], ["O", 0.6636, 0.3321, 0.6367], ["O", 0.2102, 0.8266, 0.689], ["O", 0.1635, 0.826, 0.9643], ["O", 0.5378, 0.8937, 0.7831], ["O", 0.5149, 0.0128, 0.9658], ["Zr", 0.3672, 0.2567, 0.8745], ["O", 0.375, 0.0762, 0.8633], ["O", 0.3253, 0.168, 0.6391], ["O", 0.7572, 0.9466, 0.8176], ["O", 0.4362, 0.7381, 0.9045], ["O", 0.3418, 0.6555, 0.6404], ["Zr", 0.1666, 0.2384, 0.7354], ["O", 0.2409, 0.1586, 0.9108], ["Zr", 0.1643, 0.1576, 0.664], ["Zr", 0.2533, 0.4281, 0.8106], ["Zr", 0.7001, 0.3122, 0.878], ["O", 0.1711, 0.3329, 0.6378], ["O", 0.0065, 0.5122, 0.9643], ["Zr", 0.4229, 0.9314, 0.8789], ["O", 0.67, 0.8379, 0.6365], ["O", 0.5341, 0.8809, 0.693], ["O", 0.5243, 0.9091, 0.8427], ["O", 0.8793, 0.8283, 0.767], ["O", 0.8019, 0.4803, 0.6849], ["O", 0.2217, 0.7303, 0.8803], ["O", 0.6608, 0.6429, 0.6886], ["Sc", 0.2814, 0.1506, 0.7994], ["Zr", 0.7984, 0.2914, 0.6684], ["O", 0.1351, 0.8064, 0.6373], ["Zr", 0.6149, 0.454, 0.6663], ["Zr", 0.629, 0.4642, 0.8113], ["O", 0.6626, 0.3368, 0.9633], ["O", 0.689, 0.6284, 0.9147]]}, "definitions": "The barrier for holes is the channel's valence edge less the insulator's, and that for electrons is the insulator's conduction edge less the channel's. By our own rule, the glass's valence edge passes over one filled level for every 20 anions, which in oxides usually puts it 0.2 to 0.7 eV under the highest, and with nitrogen can put it further. Its conduction edge passes over up to as many empty levels that are spread over fewer than ten atoms.", "run_times": ["r²SCAN and HSE06 on the channel's crystal (8 atoms): 8 s on 16 vCPUs (Intel Xeon).", "melt, quench and vibrations of the glass with PET-MAD, 6 runs (103 atoms): 1,187 to 2,094 s each on 4 vCPUs (AMD EPYC, Intel Xeon).", "r²SCAN relaxation of the glass in the DFT code, 6 runs (103 atoms): 127 to 1,680 s each on 16 vCPUs (AMD EPYC, Intel Xeon).", "levels of the glass in the DFT code, once with HSE06 and twice with dielectric-dependent PBE0, 6 runs (103 atoms): 206 to 635 s each on 16 vCPUs (AMD EPYC, Intel Xeon).", "melt and quench of the insulator on the channel with PET-MAD, 10 runs (283 atoms): 1,147 to 2,979 s each on 16 vCPUs (AMD EPYC).", "r²SCAN relaxation of the stack in the DFT code, 10 runs (379 atoms): 227 to 601 s each on 16 vCPUs (Intel Xeon)."]}